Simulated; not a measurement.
{"formula": "RbBH4", "space_group": "F-43m", "property": "relaxed structure and ground state", "method": {"name": "r²SCAN", "program": "VASP 6.6.1", "in_general": "The crystal is relaxed with density functional theory in VASP, a plane-wave PAW code, using r²SCAN, a meta-GGA functional, with spin. DFT starts from a learned potential's guess (PET-MAD or PET-OMat) where that lies near the starting structure, and from the starting structure too where the guess goes far. A few collinear magnetic orders are tried wherever a moment survives, and the relaxation keeps the starting symmetry unless such an order lowers it. All this is at 0 K, for perfectly ordered crystals, without zero-point energy, spin–orbit coupling, a Hubbard U or long-range dispersion forces. VASP gives the energies, forces and stresses, and our own optimiser moves the atoms and the cell, with the stress corrected for the finite cutoff.", "caveats": ["At room temperature it is cubic, with its BH₄ ions oriented at random. This is an ordered cubic model, in which they all have the same orientation."]}, "values": {"volume_Å3_per_atom": 13.93, "density_g_per_cm3": 1.99, "formation_energy_eV_per_atom": -0.451, "cohesive_energy_eV_per_atom": 3.16, "band_gap_eV": 6.5, "least_direct_gap_eV": 6.6, "magnetic_order": "none"}, "structure": {"cell": {"a": 6.941}, "sites": [["Rb", "4a", 0, 0, 0], ["B", "4b", 0.5, 0.5, 0.5], ["H", "16e", 0.3981, 0.3981, 0.3981]], "relaxed_in": "r²SCAN", "starting_structure": "a calculated one from the Materials Project", "before_relaxation": {"space_group": "F-43m", "cell": {"a": 6.906}, "sites": [["Rb", "4a", 0, 0, 0], ["B", "4b", 0.5, 0.5, 0.5], ["H", "16e", 0.3976, 0.3976, 0.3976]]}}, "notes_on_the_results": {"notes": ["Relaxed RbBH₄: space group F-43m, 6 atoms in the primitive cell, 13.93 Å³ per atom, 1.99 g/cm³", "Neighbours: Rb has 12 H at 2.94 Å. B has 4 H at 1.22 Å. H has 1 B at 1.22 Å and 3 Rb at 2.94 Å.", "Formation energy: −0.451 eV per atom, from bcc Rb (space group Im-3m), α-rhombohedral B (space group R-3m) and H₂ molecules.", "Magnetism: no moments survive from a start with parallel spins.", "Band gap (r²SCAN): 6.50 eV, indirect, from Γ to X. The least direct gap is 6.60 eV, at X."]}, "run_times": {"this_calculation": ["The learned potential PET-MAD, first guess at the structure, which DFT may not use (6 atoms): 17 s on 4 vCPUs (Intel Xeon).", "VASP, r²SCAN single point, 2 runs (6 atoms): 19 s (6×6×6 k-mesh) and 95 s (4×4×4 k-mesh, spin-polarised, light settings) on 4 vCPUs (AMD EPYC).", "The learned potential PET-OMat, finite-difference Hessian to precondition DFT's relaxation (6 atoms): 7 s on 4 vCPUs (Intel Xeon).", "VASP, r²SCAN relaxation (6 atoms, 4×4×4 k-mesh, 3 steps): 42 s on 4 vCPUs (AMD EPYC).", "VASP, r²SCAN single point with band energies (6 atoms, 5×5×5 k-mesh, bands at 65 k-points): 46 s on 4 vCPUs (AMD EPYC).", "Together these used 15 vCPU-minutes."]}}